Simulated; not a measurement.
{"material": "amorphous SiO₂/largely crystalline HfO₂ with an oxide layer of Nb, at 10.9×10¹⁴ cations/cm²", "family": "thinner and thicker dipole layers between amorphous silica and largely crystalline hafnia", "design": {"dopant": "Nb", "codopant": null, "share": 50, "cations": 12}, "added_cations_1e14_per_cm2": {"Nb": 10.88}, "method": "Learned potentials made this structure. NEP89 quenched the two films, and PET-MAD relaxed them, and then, with every mass set to 25 u, melted the middle of the stack at 5000 K, held it at 3200 K for 4.5 ps, cooled it to 1400 K in 9 ps and then to 100 K, and relaxed it. r²SCAN at 500 eV (PAW, Γ point, dipole correction) then relaxed it for up to 12 steps, towards 0.12 eV/Å. Atoms tagged 0 stayed where the potentials put them, and those tagged 2 moved as one body. The undoped stacks' and crystalline oxides' values were calculated beforehand in the DFT code, with the same PAW files. A threshold shift is the vacuum step of a blank, which is the same stack with a layer of HfO₂, less this stack's. The blank's layer has as many cations as this one. What HSE06 adds to the blank is taken from a blank with eight. No cell was tested for whether bonds still join the silica to the hafnia.", "check_against_measurements": "At this dose the method failed its check. With La, Al and Y, mean shifts from the blank were 0.37 V off, where predicting no shift gives 0.29, though the three came out in the measured order. From the stack with no layer, which wasn't the check's zero, they were 0.20 V off. The measured values were interpolated or scaled from other doses, and the other elements and quantities are unchecked at this one. No measured shift was compared for Nb.", "limits": "There is no silicon channel, gate metal or fixed charge, and the layer was put at the interface by hand. The potentials have no explicit long-range electrostatics. PET-MAD's energies favour large dipoles more than r²SCAN's do, so it probably exaggerates differences between layers. The slab's free faces can set its gap. The melt's height is fixed by an assumed volume for each oxide, which the added thickness mostly repeats.", "note": "This is one small glass. Its step scatters from glass to glass by 0.6 to 1.2 V, depending on the layer, so only the mean of many is a prediction. A state's shares are as the DFT code divides it among the atoms, and another division would give other shares.", "zero_of_the_shifts": "The blank only adds HfO₂ to HfO₂, which should shift nothing, yet its vacuum step lies 0.41 ± 0.05 V from that of the stack with no layer, for an unknown cause. So the zero of these shifts is unsure by about that much, and those from the blank were mostly more negative than the measured ones.", "threshold_shift_of_all_cells_V": {"mean": -0.447, "standard_error": 0.063, "cells": 127, "mean_from_the_stack_with_no_layer": -0.03}, "r2SCAN": {"vacuum_step_hafnia_less_silica_eV": -1.406, "slab_gap_eV": 3.221, "highest_filled_state_shares": {"O": 0.96, "Si": 0.01, "Hf": 0.01, "Nb": 0.02}, "lowest_empty_state_shares": {"O": 0.31, "Si": 0.0, "Hf": 0.03, "Nb": 0.66}, "threshold_shift_V": -0.032, "largest_force_left_eV_per_angstrom": 0.109, "dopants": {"Nb": {"effective_coordination_number": 4.99, "oxygen_bond_angstrom": 1.939, "share_of_its_oxygens_on_Si": 0.15, "share_of_its_oxygens_on_Hf": 0.6}}, "Si_O_Si_bridges": 44, "oxygens_on_one_Si": 8, "O_O_bonds": 0}, "structure_from_the_learned_potentials": {"cell_angstrom": [10.5, 10.5, 31.0], "elements": "O Si Si O O Si Si O O Si O O O O O O Si Si O O O O O Si O O O O O Si O O Si Si Si O O O O O Si O Si O O Si O Si O O O O O O Si Si Si O Si O Si O O O O O Si Si Si O O O O O Hf O O O O O Hf O Hf O Hf O O O O Hf O O O O O Hf O Hf Hf O Hf O O Hf Hf O O O O Hf O O Hf O O Hf Hf O Hf Hf O Hf Hf O O O Hf O O O O Hf O Hf O O Hf Hf O O O O O O O O O O Nb Nb O O O O O Nb Nb O O Nb O Nb Nb O Nb Nb O O O O O O O Nb O O O O Nb O O O O O Nb O", "tags": "100010010110110111110011000011111010011100101100100110011100101100100111222212212121221211222221122221211212112212211212111111212112211222111111111111111111111111111111111111111111111111", "positions_angstrom": [[1.735, 3.095, 12.926], [0.858, 0.258, 6.394], [0.683, 7.931, 6.046], [0.767, 7.976, 7.677], [6.005, 4.517, 15.031], [5.648, 7.048, 6.301], [1.409, 3.101, 6.46], [3.27, 7.27, 14.626], [6.904, 7.275, 5.249], [2.417, 1.912, 12.06], [10.39, 9.21, 11.981], [8.52, 2.298, 7.922], [3.982, 1.811, 12.464], [5.477, 10.494, 11.237], [2.857, 6.079, 7.766], [1.797, 0.409, 12.217], [1.801, 7.327, 13.919], [5.124, 0.702, 12.626], [9.382, 6.934, 11.024], [1.848, 9.117, 10.116], [10.346, 3.455, 6.201], [1.143, 9.414, 5.512], [0.342, 1.051, 18.02], [9.352, 8.575, 10.89], [4.306, 6.373, 5.645], [8.108, 4.556, 6.7], [7.948, 8.412, 7.333], [8.141, 2.042, 5.449], [9.162, 1.104, 12.367], [8.092, 3.022, 9.403], [0.449, 3.975, 15.003], [2.085, 4.869, 9.939], [5.516, 6.319, 11.359], [8.178, 8.204, 5.713], [6.338, 9.191, 10.872], [1.36, 10.481, 7.917], [1.685, 6.778, 5.519], [2.28, 2.213, 10.478], [6.309, 9.258, 9.287], [2.162, 8.288, 12.633], [8.206, 0.493, 6.002], [6.148, 6.028, 7.449], [7.881, 2.086, 12.208], [6.993, 0.261, 7.097], [1.384, 5.832, 13.372], [1.494, 9.395, 11.696], [1.627, 2.932, 8.046], [8.802, 3.104, 6.526], [9.894, 9.151, 9.465], [5.395, 8.51, 7.03], [6.852, 3.969, 8.952], [7.617, 2.041, 10.589], [4.532, 6.153, 10.051], [9.749, 0.4, 6.517], [2.838, 5.842, 6.172], [2.425, 3.349, 9.369], [8.489, 5.718, 10.406], [7.022, 5.734, 11.122], [6.639, 9.308, 7.766], [1.596, 1.596, 5.826], [1.692, 4.348, 13.99], [2.412, 4.269, 5.887], [5.621, 7.924, 11.53], [6.531, 1.42, 13.032], [9.667, 7.594, 5.523], [8.064, 9.692, 5.008], [3.449, 5.396, 9.139], [0.899, 9.18, 8.768], [7.376, 5.182, 8.018], [8.327, 6.166, 8.852], [7.911, 3.368, 13.15], [3.923, 3.828, 8.856], [4.748, 6.448, 24.181], [4.418, 8.197, 25.992], [3.269, 9.948, 25.566], [7.227, 4.698, 25.946], [6.236, 6.538, 20.375], [9.671, 8.2, 25.989], [7.269, 9.951, 23.986], [0.625, 4.735, 22.229], [0.606, 1.198, 24.46], [4.272, 5.43, 19.21], [5.862, 4.697, 24.467], [0.441, 10.014, 20.34], [3.272, 2.947, 25.564], [1.974, 4.703, 25.942], [9.244, 6.376, 20.445], [7.275, 6.442, 23.984], [5.543, 9.83, 16.438], [7.579, 9.972, 21.794], [4.745, 2.948, 24.173], [4.744, 9.95, 24.181], [9.997, 6.451, 24.176], [1.973, 1.198, 25.932], [9.67, 4.703, 25.992], [1.801, 10.006, 21.842], [6.197, 4.837, 22.402], [8.525, 6.448, 25.569], [5.86, 1.2, 24.471], [9.668, 1.194, 25.988], [8.524, 2.949, 25.574], [3.761, 6.853, 21.539], [2.02, 2.952, 23.98], [1.716, 2.939, 21.797], [2.687, 5.164, 18.002], [7.276, 2.948, 23.988], [0.871, 1.173, 22.452], [9.996, 2.952, 24.184], [4.399, 8.014, 19.076], [6.891, 2.689, 14.882], [9.99, 9.948, 24.171], [7.229, 8.197, 25.938], [9.861, 4.475, 20.221], [2.02, 9.945, 23.979], [2.024, 6.447, 23.979], [7.337, 2.944, 21.793], [7.694, 6.446, 21.89], [4.414, 1.202, 25.992], [4.816, 1.028, 20.634], [3.272, 6.447, 25.567], [3.121, 4.417, 21.923], [4.764, 4.874, 21.015], [1.811, 6.325, 21.596], [8.61, 4.552, 22.0], [1.09, 8.179, 22.382], [8.438, 1.249, 14.918], [0.611, 4.702, 24.465], [0.728, 9.062, 17.227], [1.977, 8.2, 25.936], [7.902, 9.163, 11.289], [6.175, 9.815, 20.321], [8.524, 9.947, 25.568], [7.226, 1.202, 25.947], [7.006, 10.209, 17.971], [8.727, 8.311, 21.72], [4.417, 4.694, 25.987], [0.61, 8.201, 24.461], [5.858, 8.199, 24.468], [6.685, 8.128, 17.994], [3.74, 9.705, 21.323], [3.01, 0.936, 17.439], [8.492, 1.256, 21.475], [5.645, 3.464, 18.07], [2.923, 1.584, 20.944], [1.037, 5.703, 16.975], [0.689, 0.654, 15.025], [8.554, 9.627, 16.82], [4.858, 2.116, 15.313], [9.912, 8.144, 19.862], [9.844, 0.993, 19.529], [6.733, 1.732, 16.812], [0.674, 7.896, 14.903], [9.492, 7.606, 18.184], [8.205, 1.468, 18.647], [8.642, 9.783, 19.588], [7.501, 3.305, 17.959], [1.589, 0.081, 16.605], [5.249, 0.91, 18.69], [3.144, 4.538, 14.698], [4.573, 2.079, 17.135], [2.878, 9.554, 15.688], [9.71, 8.259, 16.239], [9.587, 0.243, 14.035], [6.056, 1.075, 22.321], [4.706, 5.726, 14.654], [9.967, 4.873, 16.384], [0.148, 2.565, 20.42], [3.174, 3.43, 17.404], [4.886, 5.708, 12.712], [9.093, 6.436, 15.876], [8.274, 3.654, 16.166], [5.474, 2.971, 20.769], [1.174, 7.496, 20.001], [5.782, 6.547, 18.181], [9.054, 4.153, 10.219], [4.379, 6.133, 16.844], [5.708, 7.402, 14.892], [8.999, 9.067, 14.45], [4.607, 8.932, 15.164], [4.775, 10.024, 13.657], [6.218, 8.183, 22.356], [7.157, 5.385, 17.934], [9.64, 4.184, 18.173], [1.49, 4.941, 19.796], [4.884, 8.226, 20.774], [7.931, 3.608, 19.89]]}, "structure_after_r2SCAN": {"cell_angstrom": [10.5, 10.5, 31.0], "elements": "O Si Si O O Si Si O O Si O O O O O O Si Si O O O O O Si O O O O O Si O O Si Si Si O O O O O Si O Si O O Si O Si O O O O O O Si Si Si O Si O Si O O O O O Si Si Si O O O O O Hf O O O O O Hf O Hf O Hf O O O O Hf O O O O O Hf O Hf Hf O Hf O O Hf Hf O O O O Hf O O Hf O O Hf Hf O Hf Hf O Hf Hf O O O Hf O O O O Hf O Hf O O Hf Hf O O O O O O O O O O Nb Nb O O O O O Nb Nb O O Nb O Nb Nb O Nb Nb O O O O O O O Nb O O O O Nb O O O O O Nb O", "tags": "100010010110110111110011000011111010011100101100100110011100101100100111222212212121221211222221122221211212112212211212111111212112211222111111111111111111111111111111111111111111111111", "positions_angstrom": [[1.99, 2.967, 12.806], [0.858, 0.258, 6.394], [0.683, 7.931, 6.046], [0.767, 7.976, 7.677], [6.371, 4.338, 14.921], [5.648, 7.048, 6.301], [1.409, 3.101, 6.46], [3.613, 7.107, 14.534], [6.904, 7.275, 5.249], [2.67, 1.768, 11.976], [10.585, 9.063, 11.992], [8.52, 2.298, 7.922], [4.186, 1.632, 12.524], [5.665, 10.44, 11.212], [2.857, 6.079, 7.766], [1.97, 0.292, 12.128], [2.167, 7.156, 13.788], [5.412, 0.613, 12.636], [9.541, 6.87, 10.969], [1.928, 9.024, 10.041], [10.346, 3.455, 6.201], [1.143, 9.414, 5.512], [0.8, 0.757, 17.995], [9.472, 8.506, 10.918], [4.306, 6.373, 5.645], [8.108, 4.556, 6.7], [7.948, 8.412, 7.333], [8.141, 2.042, 5.449], [9.416, 0.936, 12.25], [8.124, 3.03, 9.382], [0.758, 3.839, 14.889], [2.233, 4.757, 9.954], [5.62, 6.237, 11.317], [8.178, 8.204, 5.713], [6.462, 9.09, 10.878], [1.36, 10.481, 7.917], [1.685, 6.778, 5.519], [2.615, 2.089, 10.386], [6.417, 9.15, 9.297], [2.439, 8.17, 12.518], [8.206, 0.493, 6.002], [6.148, 6.028, 7.449], [8.178, 1.973, 12.153], [6.993, 0.261, 7.097], [1.774, 5.666, 13.223], [1.68, 9.264, 11.633], [1.627, 2.932, 8.046], [8.802, 3.104, 6.526], [9.933, 9.175, 9.51], [5.395, 8.51, 7.03], [6.852, 3.969, 8.952], [7.778, 2.007, 10.569], [4.634, 6.064, 10.013], [9.749, 0.4, 6.517], [2.838, 5.842, 6.172], [2.566, 3.271, 9.303], [8.594, 5.701, 10.354], [7.147, 5.716, 11.097], [6.639, 9.308, 7.766], [1.596, 1.596, 5.826], [2.01, 4.196, 13.889], [2.412, 4.269, 5.887], [5.687, 7.844, 11.511], [6.805, 1.374, 12.975], [9.667, 7.594, 5.523], [8.064, 9.692, 5.008], [3.523, 5.35, 9.09], [0.899, 9.18, 8.768], [7.376, 5.182, 8.018], [8.351, 6.17, 8.821], [8.297, 3.23, 13.119], [3.998, 3.81, 8.68], [5.355, 6.011, 24.126], [5.025, 7.761, 25.937], [3.876, 9.511, 25.511], [7.834, 4.261, 25.89], [6.762, 6.14, 20.289], [10.278, 7.764, 25.934], [7.876, 9.515, 23.931], [1.209, 4.315, 22.179], [1.213, 0.762, 24.404], [4.735, 5.108, 19.136], [6.469, 4.261, 24.412], [0.985, 9.622, 20.261], [3.879, 2.511, 25.508], [2.582, 4.267, 25.887], [9.734, 5.972, 20.332], [7.882, 6.005, 23.929], [5.9, 9.574, 16.446], [8.149, 9.549, 21.716], [5.352, 2.511, 24.118], [5.351, 9.514, 24.126], [10.604, 6.015, 24.121], [2.58, 0.762, 25.877], [10.277, 4.267, 25.937], [2.351, 9.572, 21.776], [6.747, 4.437, 22.321], [9.132, 6.012, 25.514], [6.467, 0.764, 24.416], [10.275, 0.757, 25.932], [9.131, 2.512, 25.519], [4.331, 6.431, 21.507], [2.627, 2.515, 23.924], [2.262, 2.504, 21.747], [3.149, 4.842, 17.932], [7.883, 2.512, 23.933], [1.432, 0.73, 22.395], [10.603, 2.516, 24.129], [4.919, 7.65, 19.039], [7.289, 2.525, 14.845], [10.597, 9.512, 24.116], [7.836, 7.761, 25.883], [10.406, 4.088, 20.157], [2.627, 9.509, 23.924], [2.631, 6.011, 23.924], [7.903, 2.536, 21.751], [8.245, 6.022, 21.821], [5.022, 0.766, 25.937], [5.353, 0.601, 20.622], [3.879, 6.01, 25.512], [3.68, 3.989, 21.758], [5.342, 4.43, 20.882], [2.391, 5.894, 21.532], [9.182, 4.146, 21.961], [1.659, 7.75, 22.32], [8.789, 1.047, 14.793], [1.218, 4.266, 24.41], [1.212, 8.828, 17.047], [2.584, 7.764, 25.881], [8.013, 9.035, 11.35], [6.71, 9.402, 20.256], [9.13, 9.511, 25.513], [7.833, 0.766, 25.892], [7.422, 9.846, 17.948], [9.304, 7.878, 21.705], [5.024, 4.257, 25.932], [1.217, 7.765, 24.406], [6.465, 7.763, 24.412], [7.158, 7.765, 17.884], [4.293, 9.275, 21.312], [3.485, 0.597, 17.392], [9.064, 0.854, 21.421], [6.123, 3.089, 18.16], [3.467, 1.157, 20.893], [1.455, 5.393, 16.948], [1.025, 0.513, 14.972], [9.0, 9.388, 16.806], [5.303, 1.888, 15.31], [10.464, 7.751, 19.843], [10.325, 0.6, 19.525], [7.193, 1.437, 16.778], [1.016, 7.653, 14.774], [10.065, 7.359, 18.131], [8.666, 1.071, 18.63], [9.152, 9.395, 19.635], [7.987, 2.927, 17.939], [1.989, -0.092, 16.512], [5.733, 0.545, 18.681], [3.433, 4.335, 14.666], [5.052, 1.744, 17.136], [3.244, 9.44, 15.454], [10.136, 8.037, 16.155], [9.964, 0.068, 13.917], [6.647, 0.623, 22.275], [5.019, 5.51, 14.609], [10.358, 4.646, 16.36], [0.67, 2.173, 20.393], [3.656, 3.103, 17.391], [5.063, 5.549, 12.66], [9.481, 6.221, 15.875], [8.684, 3.394, 16.135], [6.031, 2.525, 20.769], [1.729, 7.098, 19.95], [6.237, 6.197, 18.085], [9.131, 4.145, 10.135], [4.769, 5.821, 16.763], [6.036, 7.18, 14.851], [9.401, 8.913, 14.428], [4.976, 8.748, 15.101], [5.274, 9.882, 13.654], [6.796, 7.763, 22.29], [7.599, 5.02, 17.865], [10.092, 3.821, 18.115], [1.976, 4.575, 19.719], [5.44, 7.798, 20.74], [8.448, 3.23, 19.864]]}, "run_times": ["melt and quench of 2 cells with the learned potential PET-MAD, 64 runs (186 atoms): 3,165 to 6,610 s each on 4 vCPUs (AMD EPYC, Intel Xeon).", "r²SCAN relaxation, 128 runs (186 atoms): 113 to 1,153 s each on 16 vCPUs (AMD EPYC, Intel Xeon).", "HSE06 single point, 4 runs (186 atoms): 591 to 1,228 s each on 16 vCPUs (AMD EPYC, Intel Xeon)."]}